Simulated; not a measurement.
{"formula": "LiBH4", "space_group": "Pnma", "property": "band gap under pressure", "method": {"name": "r²SCAN, from cells of slightly less and more volume with the shape and atoms relaxed, at 0 K", "program": "dft", "known_error": "In our tests of r²SCAN on nine mostly stiff crystals without moments, the gap's dE/d ln V was on average 1.0 eV from the measured one and its dE/dP 7 meV per GPa, though a soft crystal's error per GPa can be many times that."}, "notes": ["The remaining notes are on the crystal's structure and ground state.", "The gap in r²SCAN is typically 20 to 30% too narrow, by our tests."], "caution": "Some of these results are doubtful; see the notes after them.", "values": {"gap_slope_with_pressure_meV_per_GPa": null, "gap_slope_with_log_volume_eV": null, "least_direct_gap_slope_with_log_volume_eV": null, "hydrostatic_bulk_modulus_GPa": 13.6}, "structure": {"cell": {"a": 7.189, "b": 4.369, "c": 6.548}, "sites": [["Li", "4c", 0.1563, 0.25, 0.1138], ["B", "4c", 0.3105, 0.25, 0.4257], ["H", "4c", 0.4038, 0.25, 0.2695], ["H", "4c", 0.4105, 0.25, 0.5757], ["H", "8d", 0.2099, 0.0258, 0.4243]], "relaxed_in": "r²SCAN", "starting_structure": "a calculated one from the Materials Project"}, "measured": ["The measured bulk modulus is 14.5 GPa (quoted by Hagemann et al., Phase Transitions, 2009).", "Crystals usually soften as they warm, so a modulus that is measured at room temperature tends to lie below the true one at 0 K."], "ground_state": {"method": "r²SCAN", "program": "dft", "energy_above_hull_meV_per_atom": 0, "band_gap_eV": 7.61, "magnetic_order": "none"}, "notes_on_the_results": {"notes": ["With 2% less and more volume (steps of 0.02 in ln V), and the shape and atoms relaxed, the pressure changes by +0.28 and −0.26 GPa, which is a bulk modulus of 13.6 GPa. Each 1% of volume changes a by 0.82%, b by 0.24% and c by −0.06%.", "The r²SCAN gap changes by −31 meV when squeezed and by −68 meV when stretched. Those make no single slope. The squeezed side alone gives a dE/d ln V of 1.56 eV and the stretched side −3.39, and neither counts as a result.", "The least direct gap changes by +1 meV when squeezed and by −68 meV when stretched. Those make no single slope. The squeezed side alone gives a dE/d ln V of −0.04 eV and the stretched side −3.39, and neither counts as a result."]}, "run_times": {"this_property": ["r²SCAN relaxation in a fixed cell, 8 runs (24 atoms, 200 k-points): from 7 s (2 steps) to 14 s (5 steps) on 16 vCPUs (AMD EPYC), summing to 73 s.", "r²SCAN single point with band energies, 3 runs (24 atoms, 48 k-points): from 5 s (bands at 54 k-points) to 7 s (bands at 55 k-points) on 16 vCPUs (AMD EPYC), summing to 17 s.", "Together these used 24 vCPU-minutes."]}}